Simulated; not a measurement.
{"formula": "Sr2VMoO6", "space_group": "I4/mmm", "property": "electric field gradients and quadrupole couplings", "method": {"name": "r²SCAN+U (U = 1 eV on V and 2.7 eV on Mo)", "program": "our DFT code", "known_error": "In our tests on 74 crystals, none a known magnet or with a U, 83 quadrupole couplings lay typically 10% from the measured ones, but small ones can be far off, and in four salts with nearly degenerate d orbitals Fe's Mössbauer splittings were mostly 1.6 to 3 times too large."}, "notes": ["The gradients are for atoms at rest. Vzz is the tensor's principal value of largest size. A coupling is the size of eQVzz/h, for the isotope's tabulated quadrupole moment Q (Stone, IAEA, INDC(NDS)-0833, 2021). A site's number counts its element's sites in the structure's order.", "The gradients are those of the magnetic state, whose order, uneven filling of the orbitals or slight distortion can give a site a gradient or an asymmetry that the structure's symmetry forbids. Where it makes a site's atoms differ, the largest is given. An NQR line leaves out the hyperfine field of that order, which would split it.", "The remaining notes are on the crystal's structure and ground state.", "In r²SCAN+U, our DFT code puts Mo₂O₃, of which our lists have no measured sample, 0.2 eV per Mo below a mixture of Mo and MoO₂, with the metal at its fitted energy. VASP, whose U acts on other orbitals, puts it 0.1 eV above. So the energy of a reaction in which trivalent Mo changes its valence is unsure by a few tenths of an eV per Mo, which can bear on the energy above the hull.", "The gap in r²SCAN+U may be too narrow, but a U on Mo or W can also open a gap in a crystal that is really a metal.", "r²SCAN+U can choose the wrong magnetic order, or give one to a crystal that really has none."], "caution": "Some of these results are doubtful; see the notes after them.", "values": {"sites": {"Sr": {"Vzz_1e21_V_per_m2": -2.14, "asymmetry": 0.81, "isotope": "87Sr", "quadrupole_coupling_size_MHz": 15.8, "highest_NQR_line_MHz": 2.49}, "V": {"Vzz_1e21_V_per_m2": -5.09, "asymmetry": 0.5, "Vzz_axis": "at right angles to c (towards a neighbouring O)", "isotope": "51V", "quadrupole_coupling_size_MHz": 6.41, "highest_NQR_line_MHz": 1.34}, "Mo1": {"Vzz_1e21_V_per_m2": 0.77, "asymmetry": 0.0, "isotope": "95Mo", "quadrupole_coupling_size_MHz": 0.407, "highest_NQR_line_MHz": 0.122}, "Mo2": {"Vzz_1e21_V_per_m2": -5.13, "asymmetry": 0.0, "isotope": "95Mo", "quadrupole_coupling_size_MHz": 2.73, "highest_NQR_line_MHz": 0.818}, "O1": {"Vzz_1e21_V_per_m2": 3.52, "asymmetry": 0.0, "isotope": "17O", "quadrupole_coupling_size_MHz": 2.18, "highest_NQR_line_MHz": 0.654}, "O2": {"Vzz_1e21_V_per_m2": 3.58, "asymmetry": 0.0, "isotope": "17O", "quadrupole_coupling_size_MHz": 2.22, "highest_NQR_line_MHz": 0.665}, "O3": {"Vzz_1e21_V_per_m2": 1.97, "asymmetry": 0.73, "isotope": "17O", "quadrupole_coupling_size_MHz": 1.22, "highest_NQR_line_MHz": 0.337}, "O4": {"Vzz_1e21_V_per_m2": 2.77, "asymmetry": 0.28, "isotope": "17O", "quadrupole_coupling_size_MHz": 1.72, "highest_NQR_line_MHz": 0.507}}}, "structure": {"cell": {"a": 7.856, "c": 7.924}, "sites": [["Sr", "8f", 0.25, 0.25, 0.25], ["V", "4c", 0, 0.5, 0], ["Mo", "2a", 0, 0, 0], ["Mo", "2b", 0, 0, 0.5], ["O", "4d", 0, 0.5, 0.25], ["O", "4e", 0, 0, 0.2436], ["O", "8i", 0.2443, 0, 0], ["O", "8j", 0.2479, 0.5, 0]], "relaxed_in": "r²SCAN+U (U = 1 eV on V and 2.7 eV on Mo)", "starting_structure": "a calculated one from the Materials Project"}, "ground_state": {"method": "r²SCAN+U", "program": "our DFT code", "energy_above_hull_meV_per_atom": 23, "magnetic_order": "antiferromagnetic"}, "notes_on_the_results": {"notes": ["By Löwdin's projections, V's d orbitals hold 3.28 electrons, and dxy + dx²−y² − (dxz + dyz)/2 − dz² is −0.49, with z along the axis of Vzz. These counts move charge from anions to cations, so they compare only between sites with like neighbours, and to about 0.03 electron. A positive imbalance makes Vzz more positive, but uneven p orbitals, which aren't counted, often outweigh it.", "Where the asymmetry is near 1, Vzz's sign and axis say little.", "The remaining notes are on the crystal's structure and ground state.", "Another structure of this formula, one built by analogy with a form of Sr₂MnMoO₆, in space group I4/m, lies 15 meV per atom below the crystal.", "The lowest calculated mixture of competing phases rests on the fitted energy of Mo, with which that metal's compounds are usually off by 0.1 eV for each of its atoms, and seldom by over 0.3. Alloys and other metal-rich compounds of Mo are left out in r²SCAN+U, and one of them might lower the mixture.", "The electrons with a U may settle in several states, and this is the lowest that a search found in this cell."]}, "run_times": {"this_property": ["Our DFT code, r²SCAN+U single point with electric field gradients (40 atoms, 5×5×5 k-mesh, spin-polarised): 43 s on 16 vCPUs (AMD EPYC).", "Our DFT code, r²SCAN+U single point (40 atoms, 5×5×5 k-mesh, spin-polarised): 45 s on 16 vCPUs (AMD EPYC).", "Together these used 23 vCPU-minutes."]}}